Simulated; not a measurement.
{"formula": "Ti4Ni2O", "space_group": "Fd-3m", "property": "the elastic constants, and the bulk, shear and Young's moduli", "method": {"name": "small strains, starting from the crystal as relaxed in LDA", "program": "our DFT code", "run_in": "LDA", "as_run": ["Our DFT code strained the relaxed crystal, in LDA."], "in_general": "The cell is strained slightly along each independent direction, its atoms are relaxed, and the elastic constants are read from the stresses, in the ground state's own method and magnetic order. The moduli are Hill's means for a dense polycrystal at 0 K. They say how a perfect crystal gives at first, and nothing of when it yields or breaks. Our DFT code, VASP or ABINIT gives the forces and stresses, and our own scripts fit the constants to them. Outside our DFT code they also relax the atoms, and they correct VASP's stress for its cutoff."}, "notes": ["Our DFT code strained the relaxed crystal, in LDA."], "structure": {"origin_choice": 2, "cell": {"a": 11.066}, "sites": [["Ti", "16c", 0, 0, 0], ["Ti", "48f", 0.4426, 0.125, 0.125], ["Ni", "32e", 0.2112, 0.2112, 0.2112], ["O", "16d", 0.5, 0.5, 0.5]], "relaxed_in": "LDA", "starting_structure": "a measured one from the Crystallography Open Database"}, "values": {"bulk_modulus_in_GPa": 206, "shear_modulus_in_GPa": 73, "Young's_modulus_in_GPa": 195}, "notes_on_the_results": {"notes": ["Elastic constants in GPa (atoms relaxed under strains of about 2%): C₁₁ = 290, C₁₂ = 164, C₄₄ = 79.6.", "A polycrystal, by Hill's mean: bulk modulus 206 GPa, shear modulus 72.5 GPa, Young's modulus 195 GPa, Poisson's ratio 0.34."]}, "run_times": {"this_calculation": ["Our DFT code, LDA relaxation in a fixed cell for the elastic constants, 2 runs (28 atoms, 9×9×9 k-mesh): 3.4 min (6 steps) and 6.1 min (5 steps) on 16 vCPUs."]}}